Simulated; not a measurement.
{"formula": "ScMnPt2", "space_group": "P4/mmm", "property": "magnetic ground state among collinear orders", "method": {"name": "r²SCAN", "program": "dft", "known_error": "On metals of V to Ni other than oxides and halides in our tests, it told rightly whether a magnet has a net moment or is an antiferromagnet in 82 of 96, made strong magnets' net moments 14% too large on average, and gave moments to 13 of 22 that have no magnetic order. Its competing phases and elements may have used any of our builds. Put on one zero, their energies agreed within 0.13 meV per atom in nine of ten, but about one magnetic run in fifty ended in another state."}, "notes": ["The moments are spins alone, and a site's is that within a sphere whose radius is about 0.4 of its atom's shortest bond.", "The values with spin–orbit coupling rest on a further run, with no atom moved and the spins started along c. All the others leave it out.", "Plain r²SCAN's moments in the antiferromagnetic metals that we tested were about right where the measured ones are large, but 1 to 2 μB too high where those are about 2 μB or less. Plain r²SCAN also gives moments, small or large, to many metals that have no magnetic order."], "caution": "Some of these results are doubtful; see the notes after them.", "structure": {"cell": {"a": 4.167, "c": 3.67}, "sites": [["Sc", "1a", 0, 0, 0], ["Mn", "1c", 0.5, 0.5, 0], ["Pt", "2e", 0, 0.5, 0.5]], "relaxed_in": "r²SCAN", "starting_structure": "a calculated one from the Open Quantum Materials Database"}, "values": {"magnetic_order": "antiferromagnetic", "kind_of_order_is_decided_in_this_method": true, "net_moment_μB_per_formula_unit": 0.0, "site_moments_μB": {"Mn": [4.01, -4.01]}, "with_spin_orbit": {"sizes_of_spin_moments_μB": {"Mn": 4.0}}, "without_it_on_the_same_k_points": {"sizes_of_spin_moments_μB": {"Mn": 4.01}}, "list_of_orders": [{"order": "the ground state's order (spins opposed in none of the Mn–Mn pairs at 3.75 Å and all at 4.12 Å)", "energy_meV_per_magnetic_atom": -89}, {"order": "spins opposed in none of the Mn–Mn pairs at 3.75 Å and half at 4.12 Å", "energy_meV_per_magnetic_atom": -4.7}, {"order": "parallel spins", "energy_meV_per_magnetic_atom": 0}, {"order": "spins opposed in all of the Mn–Mn pairs at 3.75 Å and none at 4.12 Å", "energy_meV_per_magnetic_atom": 60}]}, "ground_state": {"method": "r²SCAN", "program": "dft", "energy_above_hull_meV_per_atom": 0}, "notes_on_the_results": {"notes": ["By their coarse meshes of k-points, the list's energies can be several meV off.", "Spins are parallel out to 3.67 Å, and opposed in all of the Mn–Mn pairs at 4.17 Å and in all at 5.55 Å. The spins form alternating (110) layers, 2.9 Å apart.", "This is the lowest state found from six collinear starts. The list's distances and energies, per Mn, are from rougher runs with fewer k-points, on the structure relaxed from parallel spins. With the two compared states relaxed and with the full k-points, this state lies 91 meV per Mn below parallel spins. The list leaves out further states, from +153 up."]}}